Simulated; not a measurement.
{"fragment": "CH2NH2", "formula": "CH4N", "face": "Mo(110)", "about": "Part of a network of reactions for the thermal atomic layer deposition of Mo on itself. The slab was cut from the crystal at rev-vdW-DF2's lattice (a = 3.149 Å), and is 6.7 Å thick, with its lowest 50% of atoms held. In rev-vdW-DF2's tests of this slab with Cl, CO and an adatom, a finer k-mesh than the energies' moved an energy of adsorption by up to 0.03 eV (1.5%), a wider cell (where the site was the same) by 0.02 eV (0.8%), and more held layers by 0.02 eV (0.9%), where the percentages are of those energies' mean size. ", "method": "Plane-wave PAW DFT. rev-vdW-DF2 made the structures and vibrations, from starts that learned potentials proposed, and r²SCAN+rVV10, optB88-vdW and RPBE are single points on those structures. optB88-vdW is close kin to rev-vdW-DF2, so their agreement shows little, and RPBE has no dispersion, so it binds large fragments too weakly. A star marks what is adsorbed. Each fragment is alone in its cell on a clean face, where a film that grows is crowded and rough. Energies are electronic, with no zero-point energy unless they say so. The slab is Mo64, with its lowest 32 atoms held, in a cell of 1.12 nm² by 22.5 Å, with a dipole correction. Its k-mesh is 2×2 shifted for structures and 3×3 for energies, which are extrapolated from a Gaussian smearing of 0.2 eV. Each energy had a search for lower electronic states. rev-vdW-DF2's also tested for a magnet, and the other methods have spin only where it found one. Free molecules and solids were relaxed in rev-vdW-DF2 too, in cells and meshes of their own, and each method has one cutoff for them and the slab. Atoms count as bonded within 1.22 times the sum of their covalent radii plus 0.1 Å, and hollows of different stacking aren't told apart. Wavenumbers are with the slab held still, so by the reduced mass the stretch of a bond to one of its atoms is too low, by up to about half where that atom is much the lighter.", "search": "The learned potential PET-MAD relaxed 40 starts, which were made by docking it at random sites. It then tried 16 changes to the lowest. Another learned potential relaxed 96 more starts. DFT relaxed 3 of the proposed structures.", "known_errors": ["Against 9 binding energies of H, O and small molecules on Ru, Rh and Ir, derived from measurements, the mean absolute error was 0.33 eV (29% of the mean size) in rev-vdW-DF2, 0.49 (43%) in r²SCAN+rVV10, 0.33 (29%) in optB88-vdW and 0.29 (25%) in RPBE. In rev-vdW-DF2, all of them were too strong. RPBE's error is mostly that of NH₃ and two alkanes, which it binds too weakly or not at all. In rev-vdW-DF2, 7 differences between them of over 0.2 eV (0.61 on average) were 25% off, and 100% had the right sign. So rev-vdW-DF2 missed our pass mark (0.2 eV and 25%, with differences under 50% off and 85% right in sign). Trends between faces are barely tested. No measured case had a halogen, a precursor or a large ligand, or was on Mo or a compound.", "A random 75 early fragments were searched again, about three times as hard and from another seed. In rev-vdW-DF2 that found a state over 0.1 eV lower (3% of a mean formation energy) in 6 of them, by at most 0.8 eV. The larger ones among them had had about 50 to 65 starts on PET-MAD, where later ones have 112."], "formation_energy_eV": {"reaction": "CH4(g) + NH3(g) → CH2NH2* + 1.5 H2(g)", "rev-vdW-DF2": -0.1, "r²SCAN+rVV10": -0.09, "optB88-vdW": -0.06, "RPBE": 0.83, "range": "0.93 eV, 344% of their mean size (0.04 eV without RPBE)", "signs": "differ, but only by RPBE's"}, "in_rev-vdW-DF2": {"bonded": "C to 2 Mo; N to 1 Mo", "bonds_to_the_slab_Å": {"C1–Mo(s)": [2.28, 2.43], "N4–Mo(s)": [2.23]}, "own_bonds_Å": {"C1–H2": 1.13, "C1–H3": 1.11, "C1–N4": 1.49, "N4–H5": 1.02, "N4–H6": 1.02}, "bader_charge_e": -0.4, "bader_charges_e": {"C1": -0.14, "H2": -0.01, "H3": 0.04, "N4": -1.04, "H5": 0.38, "H6": 0.37}, "work_function_eV": {"clean": 4.84, "with_it": 4.12}, "d_band_centre_of_the_bonded_atoms_when_clean_eV": -0.21, "largest_move_of_a_slab_atom_Å": 0.1, "wavenumbers_cm-1": "113 152 267 330 375 412 525 893 971 1000 1136 1221 1310 1544 2677 2870 3326 3411", "poses_and_their_eV_above_it_on_the_structures_mesh": [["C to 2 Mo; N to 1 Mo", 0.0], ["C to 3 Mo; N to 1 Mo", 0.11]], "structure_Å": "C1 0.00 0.00 1.89; H2 -0.03 1.08 2.20; H3 0.81 -0.43 2.51; N4 -1.32 -0.62 2.23; H5 -1.20 -1.49 2.75; H6 -1.94 0.01 2.75; Mo(s) 0.95 -0.94 0.04; Mo(s) -0.03 1.60 0.05; Mo(s) -1.85 -0.95 0.09"}, "run_times": ["a search for a fragment's poses with the learned potential PET-MAD (70 atoms): 76 s on 16 vCPUs (AMD EPYC).", "relaxations with a learned potential, and not DFT (70 atoms): 13 s on one shared H100.", "rev-vdW-DF2 relaxation of a slab, 4 runs (64 to 70 atoms): 29 to 70 s each on 16 vCPUs (AMD EPYC).", "rev-vdW-DF2 single point on a slab, with a search for lower electronic states, 3 runs (64 to 70 atoms): 19 to 283 s each on 16 vCPUs (AMD EPYC).", "r²SCAN+rVV10 single point on a slab, with a search for lower electronic states, 2 runs (64 to 70 atoms): 115 to 123 s each on 16 vCPUs (AMD EPYC).", "optB88-vdW single point on a slab, with a search for lower electronic states, 2 runs (64 to 70 atoms): 37 to 40 s each on 16 vCPUs (AMD EPYC).", "RPBE single point on a slab, with a search for lower electronic states, 2 runs (64 to 70 atoms): 32 to 47 s each on 16 vCPUs (AMD EPYC).", "rev-vdW-DF2 force constants of an adsorbate by finite differences in the DFT code (70 atoms): 358 s on 16 vCPUs (AMD EPYC)."]}